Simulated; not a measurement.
{"formula": "YB6", "space_group": "Pm-3m", "property": "the elastic constants, and the bulk, shear and Young's moduli", "method": {"name": "small strains, starting from the crystal as relaxed in vdW-DF3-opt2", "program": "VASP 6.6.1", "run_in": "vdW-DF3-opt2", "as_run": ["VASP strained the relaxed crystal, in vdW-DF3-opt2."], "in_general": "The cell is strained slightly along each independent direction, its atoms are relaxed, and the elastic constants are read from the stresses, in the ground state's own method and magnetic order. The moduli are Hill's means for a dense polycrystal at 0 K. They say how a perfect crystal gives at first, and nothing of when it yields or breaks. Our DFT code, VASP or ABINIT gives the forces and stresses, and our own scripts fit the constants to them. Outside our DFT code they also relax the atoms, and they correct VASP's stress for its cutoff."}, "notes": ["VASP strained the relaxed crystal, in vdW-DF3-opt2."], "caution": "Some of these results are doubtful; see the notes after them.", "structure": {"cell": {"a": 4.078}, "sites": [["Y", "1a", 0, 0, 0], ["B", "6f", 0.1985, 0.5, 0.5]], "relaxed_in": "vdW-DF3-opt2", "starting_structure": "a calculated one from the Materials Project"}, "values": {"bulk_modulus_in_GPa": 175, "shear_modulus_in_GPa": 79, "Young's_modulus_in_GPa": 205}, "notes_on_the_results": {"notes": ["Elastic constants in GPa (atoms relaxed under strains of about 2%): C₁₁ = 467, C₁₂ = 29.4, C₄₄ = 32.9.", "A polycrystal, by Hill's mean: bulk modulus 175 GPa, shear modulus 78.6 GPa, Young's modulus 205 GPa, Poisson's ratio 0.31. The crystal is so anisotropic that the mean is only a rough guide, since Reuss's and Voigt's bounds put the shear modulus between 49.8 and 107 GPa."]}, "run_times": {"this_calculation": ["The learned potential PET-OMat, finite-difference Hessian to precondition DFT's relaxation, 2 runs (7 atoms): 5 s each on 4 vCPUs (AMD EPYC).", "VASP, vdW-DF3-opt2 relaxation in a fixed cell for the elastic constants, 2 runs (7 atoms, 17×17×17 k-mesh, 3 steps): 5.2 to 9.4 min each on 16 vCPUs.", "Together these used 3.9 vCPU-hours."]}}